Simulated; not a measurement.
{"formula": "MnInCr2O6", "space_group": "P1", "property": "infrared spectrum", "method": {"name": "r²SCAN+U (U = 1.7 eV on Mn and 1 eV on Cr), from the harmonic vibrations at Γ and the Born charges, with those charges from Berry phases, and with the electronic permittivity in HSE06", "program": "dft", "known_error": "In our tests of r²SCAN on 200 measured infrared and Raman lines of 41 crystals, half of the frequencies were within 1.6% and nine in ten within 7%, soft ones worst, but no intensity was compared with a measurement; none of those tests was on a magnet."}, "notes": ["In our tests HSE06's electronic permittivity was 5% below the measured one in MnO, and 7 to 25% below PBEsol+U's in four oxides.", "By symmetry, the optical modes are 27A, seen in both Raman and infrared spectra.", "Only a few kinds of bond are examined in naming a mode's motion, so it may also stretch others.", "The lines are at their harmonic, transverse frequencies. Stability away from Γ wasn't calculated. Intensities are areas, averaged over directions and for a mole of the formula as it's written. A relative one has the largest as 100. Only the main shares of the kinetic energy are given.", "The remaining notes are on the crystal's structure and ground state.", "In our tests on oxides, the gap in r²SCAN with a U missed measured ones by 0.5 eV on average, and was about as often too wide as too narrow.", "r²SCAN+U can choose the wrong magnetic order, or give one to a crystal that really has none."], "values": {"infrared_active_lines": 27, "strongest_line_cm-1": 512, "its_intensity_km_per_mol": 2102, "total_intensity_km_per_mol": 8086, "highest_polar_longitudinal_frequency_cm-1": 724, "lines": [{"frequency_cm-1": 164, "symmetry": "A", "relative_intensity": 3, "raman_active": true, "kinetic_energy": "In 59%, Cr 18%"}, {"frequency_cm-1": 197, "symmetry": "A", "relative_intensity": 4, "raman_active": true, "kinetic_energy": "In 60%"}, {"frequency_cm-1": 211, "symmetry": "A", "relative_intensity": 2, "raman_active": true, "kinetic_energy": "In 56%, O 16%, Cr 15%"}, {"frequency_cm-1": 244, "symmetry": "A", "relative_intensity": 6, "raman_active": true, "kinetic_energy": "Mn 52%, Cr 23%, O 21%"}, {"frequency_cm-1": 254, "symmetry": "A", "relative_intensity": 4, "raman_active": true, "kinetic_energy": "Mn 34%, O 32%, Cr 30%"}, {"frequency_cm-1": 286, "symmetry": "A", "relative_intensity": 2, "raman_active": true, "kinetic_energy": "Cr 33%, Mn 33%, O 33%"}, {"frequency_cm-1": 303, "symmetry": "A", "relative_intensity": 0, "raman_active": true, "kinetic_energy": "O 63%, Cr 27%"}, {"frequency_cm-1": 306, "symmetry": "A", "relative_intensity": 3, "raman_active": true, "kinetic_energy": "O 62%, Cr 28%"}, {"frequency_cm-1": 329, "symmetry": "A", "relative_intensity": 13, "raman_active": true, "kinetic_energy": "O 73%, Cr 23%"}, {"frequency_cm-1": 336, "symmetry": "A", "relative_intensity": 3, "raman_active": true, "kinetic_energy": "Cr 49%, O 35%, Mn 16%"}, {"frequency_cm-1": 352, "symmetry": "A", "relative_intensity": 9, "raman_active": true, "kinetic_energy": "O 53%, Cr 40%"}, {"frequency_cm-1": 363, "symmetry": "A", "relative_intensity": 13, "raman_active": true, "kinetic_energy": "Cr 45%, O 37%, Mn 15%"}, {"frequency_cm-1": 370, "symmetry": "A", "relative_intensity": 6, "raman_active": true, "kinetic_energy": "O 46%, Cr 46%"}, {"frequency_cm-1": 398, "symmetry": "A", "relative_intensity": 6, "raman_active": true, "kinetic_energy": "Cr 48%, O 42%"}, {"frequency_cm-1": 415, "symmetry": "A", "relative_intensity": 24, "raman_active": true, "kinetic_energy": "O 82%, Cr 16%"}, {"frequency_cm-1": 443, "symmetry": "A", "relative_intensity": 12, "raman_active": true, "kinetic_energy": "O 88%"}, {"frequency_cm-1": 455, "symmetry": "A", "relative_intensity": 2, "raman_active": true, "kinetic_energy": "O 98%", "motion": "stretches Cr–O"}, {"frequency_cm-1": 475, "symmetry": "A", "relative_intensity": 52, "raman_active": true, "kinetic_energy": "O 86%", "motion": "stretches Cr–O"}, {"frequency_cm-1": 495, "symmetry": "A", "relative_intensity": 26, "raman_active": true, "kinetic_energy": "O 90%"}, {"frequency_cm-1": 512, "symmetry": "A", "relative_intensity": 100, "raman_active": true, "kinetic_energy": "O 79%", "motion": "stretches Cr–O"}, {"frequency_cm-1": 516, "symmetry": "A", "relative_intensity": 47, "raman_active": true, "kinetic_energy": "O 90%", "motion": "stretches Cr–O"}, {"frequency_cm-1": 533, "symmetry": "A", "relative_intensity": 40, "raman_active": true, "kinetic_energy": "O 90%", "motion": "stretches Cr–O"}, {"frequency_cm-1": 557, "symmetry": "A", "relative_intensity": 4, "raman_active": true, "kinetic_energy": "O 96%", "motion": "stretches Cr–O"}, {"frequency_cm-1": 592, "symmetry": "A", "relative_intensity": 0, "raman_active": true, "kinetic_energy": "O 97%"}, {"frequency_cm-1": 599, "symmetry": "A", "relative_intensity": 0, "raman_active": true, "kinetic_energy": "O 97%", "motion": "stretches Cr–O and Mn–O"}, {"frequency_cm-1": 614, "symmetry": "A", "relative_intensity": 2, "raman_active": true, "kinetic_energy": "O 97%", "motion": "stretches Cr–O"}, {"frequency_cm-1": 666, "symmetry": "A", "relative_intensity": 3, "raman_active": true, "kinetic_energy": "O 99%", "motion": "stretches Cr–O"}]}, "structure": {"cell": {"a": 5.104, "b": 5.131, "c": 5.41, "alpha": 62.08, "beta": 63.43, "gamma": 61.38}, "sites": [["Mn", "1a", 0, 0, 0], ["In", "1a", 0.491, 0.4871, 0.5351], ["Cr", "1a", 0.2044, 0.2034, 0.3921], ["Cr", "1a", 0.6962, 0.6982, 0.908], ["O", "1a", 0.0674, 0.4019, 0.7084], ["O", "1a", 0.2999, 0.9269, 0.1764], ["O", "1a", 0.4313, 0.8316, 0.6691], ["O", "1a", 0.5749, 0.3242, 0.1839], ["O", "1a", 0.8312, 0.0683, 0.6983], ["O", "1a", 0.9254, 0.5991, 0.182]], "relaxed_in": "r²SCAN+U (U = 1.7 eV on Mn and 1 eV on Cr)", "starting_structure": "a calculated one from the Alexandria database"}, "ground_state": {"method": "r²SCAN+U", "program": "dft", "energy_above_hull_meV_per_atom": 69, "magnetic_order": "antiferromagnetic"}, "notes_on_the_results": {"notes": ["The Born charges, as means over directions and each element's atoms, are 3.23 for Mn, 3.52 for In, 3.27 for Cr and −2.21 for O. A line's dipole needn't follow from the mean Born charges, since their principal values run from −3.36 to −1.10 for O."]}, "run_times": {"this_property": ["r²SCAN+U finite-difference Γ-point phonons with their ground state (20 atoms, 108 k-points, spin-polarised): 31 min on 16 vCPUs (Intel Xeon).", "r²SCAN+U single point with Berry-phase polarisation, 61 runs (20 atoms, 245 k-points, spin-polarised): 29 s to 3.1 min each on 16 vCPUs, summing to 93 min.", "HSE06 single point (20 atoms, 48 k-points, spin-polarised): 9.7 min on 16 vCPUs (Intel Xeon).", "HSE06 DFPT permittivity and Born charges with their ground state (20 atoms, 48 k-points, further k-points of its own for the field's response, spin-polarised): 11 min on 32 vCPUs (Intel Xeon).", "Together these used 42 vCPU-hours."]}}